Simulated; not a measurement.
{"formula": "Ag3TaS4", "space_group": "P-43m", "property": "point defect", "of": {"defect": "N on S's site"}, "method": {"name": "HSE06 supercell at one k-point, with the atoms held where r²SCAN+rVV10 left them after a search in PBEsol, and corrected for its size", "program": "VASP 6.6.1, with our DFT code for the band gap and the permittivities, and pydefect 0.10.1 for the correction"}, "notes": ["Charges from +1 to −1 were calculated, in a supercell of 48 atoms whose images lie 10.4 Å apart. There, at one mean-value k-point, away from Γ, VASP relaxed nine defect structures with PBEsol, and then, with r²SCAN+rVV10, the best at each charge that the defect held. A relaxation stops, often at its first step in the second functional, once it is predicted to gain under 4 meV more in the first or 8 meV in the second, and that gain is counted. One that runs out of steps may have up to 50 meV left. The size correction (after Kumagai and Oba) uses a static permittivity of 4.9.", "Only the nearest neighbours are listed, so longer bonds may be left out.", "The remaining notes are on the crystal's structure and ground state.", "r²SCAN+rVV10 puts Cu's and Ag's filled d levels too high, so such a compound's gap is typically 0.6 to 1.1 eV too narrow, and can close."], "caution": "Some of these results are doubtful; see the notes after them.", "values": {"host_band_gap_eV": 2.78, "stable_charges": [0, -1], "transition_levels": [{"charges": "0/-1", "above_valence_band_eV": 0.73, "below_conduction_band_eV": 2.05}]}, "structure": {"cell": {"a": 6.015}, "sites": [["Ag", "3c", 0, 0.5, 0.5], ["Ta", "1b", 0.5, 0.5, 0.5], ["S", "4e", 0.2762, 0.2762, 0.2762]], "relaxed_in": "r²SCAN+rVV10", "starting_structure": "a calculated one, made by putting other elements into a structure from the Materials Project or the Crystallography Open Database and relaxing it with the learned potential PET-OMat"}, "ground_state": {"method": "r²SCAN+rVV10", "program": "our DFT code", "energy_above_hull_meV_per_atom": 34, "magnetic_order": "none"}, "notes_on_the_results": {"notes": ["VASP then ran HSE06 on three of the defect's structures and on the perfect cell, with the atoms held. Those are the states that were stable in r²SCAN or might become so, and the hybrid hasn't tested any other charge. The valence-band top is the perfect cell's highest level, moved by r²SCAN's step from its k-point to the true top, and the gap of 2.8 eV is HSE06's by our DFT code. These values leave out spin–orbit coupling, which narrows the ground state's gap by 0.05 eV.", "As the Fermi level rises through the gap, the defect's charge goes from 0 to −1. (0/−1) lies 0.73 eV above the valence-band top and 2.05 eV below the conduction-band bottom. No positive state was found to be stable in the gap (though the crossing (+1/0) lies only 0.06 eV inside the valence band).", "Counting from the valence-band top, the study from r²SCAN+rVV10's energies, in the same gap, has (0/−1) at 0.91 eV. Not all of that study's levels are settled.", "At a charge of −1, it has 1 Ta at 1.86 Å and 3 Ag at 2.25 Å, where S had 1 Ta at 2.33 Å and 3 Ag at 2.53 Å, and lies 0.5 Å off the site. At a charge of 0, with one unpaired electron and 55% of the atoms' spin on one N, two S and one Ag, it has 1 Ta at 1.88 Å and 3 Ag at 2.24 Å, where S had 1 Ta at 2.33 Å and 3 Ag at 2.53 Å, and lies 0.5 Å off the site.", "At a charge of −1, HSE06 leaves a force of 0.8 eV/Å, net of any in the perfect cell, on an atom, so that state might gain up to some tenths of an eV by relaxing.", "HSE06 often makes so wide a gap too narrow, by a few tenths of an eV or, in the widest, by over 2 eV, so levels may lie further from one edge or both than is given, and one just inside the true gap may be missed."], "on_the_method": {"known_error": "Only two deep acceptors' levels were checked, which were 0.06 and 0.13 eV deeper than measured."}}, "run_times": {"this_property": ["Our DFT code, r²SCAN single point, 2 runs (8 atoms): 7 s (54 k-points) and 8 s (256 k-points) on 4 vCPUs (AMD EPYC).", "Our DFT code, r²SCAN single point with band energies, 3 runs (8 atoms, 54 k-points): from 7 s (bands at 6 k-points) to 11 s (bands at 4 k-points) on 4 vCPUs, summing to 26 s.", "Our DFT code, HSE06 single point with band energies (8 atoms, 54 k-points, bands at 2 k-points): 42 s on 16 vCPUs (AMD EPYC).", "Our DFT code, r²SCAN single point with band energies (8 atoms, 5×5×5 k-mesh, bands at 4 k-points): 6 s on 4 vCPUs (AMD EPYC).", "Our DFT code, r²SCAN DFPT Γ-point phonons, permittivity and Born charges with their ground state (8 atoms, 5×5×5 k-mesh, further k-points of its own for the field's response): 24 s on 16 vCPUs (AMD EPYC).", "pydefect, finite-size charge corrections, 16 runs: 2 to 3 s each on 4 vCPUs, summing to 36 s.", "Its runs, timed or not, include those on the perfect crystal, and the semilocal search for the defect's structures."]}}